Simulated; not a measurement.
{"formula": "Ba2TiO4", "space_group": "P2_1/c", "property": "relaxed structure and ground state", "method": {"name": "rVV10", "program": "VASP 6.6.1", "in_general": "The crystal is relaxed with density functional theory in VASP, a plane-wave PAW code, using rVV10, a nonlocal van der Waals functional, with spin. DFT starts from a learned potential's guess (PET-MAD or PET-OMat) where that lies near the starting structure, and from the starting structure too where the guess goes far. A few collinear magnetic orders are tried wherever a moment survives, and the relaxation keeps the starting symmetry unless such an order lowers it. All this is at 0 K, for perfectly ordered crystals, without zero-point energy, spin–orbit coupling or a Hubbard U. VASP gives the energies, forces and stresses, and our own optimiser moves the atoms and the cell, with the stress corrected for the finite cutoff."}, "values": {"volume_Å3_per_atom": 18.05, "density_g_per_cm3": 5.08, "formation_energy_eV_per_atom": -3.243, "band_gap_eV": 4.05, "least_direct_gap_eV": 4.17, "magnetic_order": "none"}, "structure": {"cell": {"a": 6.186, "b": 7.724, "c": 11.922, "beta": 117.5}, "sites": [["Ba", "4e", 0.0244, -0.0008, 0.3003], ["Ba", "4e", 0.3073, 0.1586, 0.075], ["Ti", "4e", 0.3439, 0.7201, 0.0829], ["O", "4e", 0.1419, 0.6739, 0.6374], ["O", "4e", 0.2604, 0.6804, 0.4271], ["O", "4e", 0.2785, 0.0099, 0.5654], ["O", "4e", 0.3317, 0.2406, 0.8099]], "relaxed_in": "rVV10", "starting_structure": "a measured one from the Crystallography Open Database", "before_relaxation": {"space_group": "P2_1/c", "cell": {"a": 6.096, "b": 7.681, "c": 11.902, "beta": 117.77}, "sites": [["Ba", "4e", 0.0285, 0.0002, 0.3006], ["Ba", "4e", 0.31, 0.1588, 0.0754], ["Ti", "4e", 0.3413, 0.7202, 0.0824], ["O", "4e", 0.1445, 0.6757, 0.6396], ["O", "4e", 0.2505, 0.6801, 0.4267], ["O", "4e", 0.2872, 0.0066, 0.569], ["O", "4e", 0.3333, 0.2366, 0.8143]]}}, "measured": ["Measured at an unlisted temperature: a = 6.096 Å, b = 7.681 Å, c = 11.902 Å and β = 117.77° (Wu and Brown, Acta Crystallographica B 29, 2009, 1973; COD 2107242). The relaxed volume is 2.5% larger. In the measured cell, the relaxed fractional coordinates put every atom within 0.06 Å of its measured place."], "notes_on_the_results": {"notes": ["Relaxed Ba₂TiO₄: space group P2_1/c, 28 atoms in the primitive cell, 18.05 Å³ per atom, 5.08 g/cm³", "Neighbours: Ba1 has 8 O at 2.71 to 2.98 Å. Ba2 has 7 O at 2.57 to 3.30 Å [1 more O at 3.50 Å]. Ti has 4 O (1 at 1.81, 1 at 1.84 and 2 at 1.85 Å) [TiO₄ tetrahedron, angles 104 to 112°]. O1 and O2 have 1 Ti at 1.85 Å and 4 Ba at 2.69 to 3.09 Å. O3 has 1 Ti at 1.81 Å and 3 Ba (1 at 2.57, 1 at 2.81 and 1 at 2.98 Å). O4 has 1 Ti at 1.84 Å and 4 Ba (3 at 2.71 to 2.84 and 1 at 3.30 Å). The shortest Ba–Ti distance is 3.39 Å and Ba–Ba 3.94 Å.", "Formation energy: −3.243 eV per atom, from bcc Ba (space group Im-3m), hcp Ti (space group P6_3/mmc) and O₂ molecules.", "Magnetism: no moments survive from a start with parallel spins.", "Band gap (rVV10): 4.05 eV, indirect, from the zone-boundary point k = (0.5, 0, 0) to Γ. The least direct gap is 4.17 eV, at Γ. Here k is in the reciprocal axes of the conventional cell."]}, "run_times": {"this_calculation": ["VASP, rVV10 single point, 2 runs (28 atoms): 2.2 min (12 k-points, spin-polarised, light settings) and 3.9 min (40 k-points) on 32 vCPUs (AMD EPYC).", "The learned potential PET-OMat, finite-difference Hessian to precondition DFT's relaxation (28 atoms): 11 s on 4 vCPUs (AMD EPYC).", "VASP, rVV10 relaxation (28 atoms, 12 k-points, 4 steps): 5.8 min on 32 vCPUs (AMD EPYC).", "VASP, rVV10 single point with band energies (28 atoms, 24 k-points, bands at 104 k-points): 14 min on 32 vCPUs (AMD EPYC).", "Together these used 14 vCPU-hours."]}}